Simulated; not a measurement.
{"formula": "Mg5In4Ga", "space_group": "P4/mmm", "property": "plasma frequency and Fermi velocity", "method": {"name": "r²SCAN", "program": "The DFT code and BoltzTraP2 26.3.1", "known_error": "In our tests on 28 metals, its plasma frequencies missed the measured ones by 13% in the median and were mostly too high, most of all in the magnets Fe and FeSn, at 1.7 and 2.6 times the measured."}, "notes": ["The sums over the Fermi surface are at 300 K, without spin–orbit coupling. The plasma frequency is Drude's, unscreened. All electrons are taken to have one mean free path λ, which isn't calculated. Correlations that make electrons heavier are left out."], "caution": "Some of these results are doubtful; see the notes after them.", "values": {"plasma_frequency_eV": 8.91, "rms_fermi_velocity_1e5_m_per_s": 13.5, "resistivity_times_mean_free_path_1e-16_ohm_m2": 8.81, "lowest_plasma_frequency_eV": 8.2, "highest_plasma_frequency_eV": 9.24, "resistivity_times_mean_free_path_along_best_axis_1e-16_ohm_m2": 8.36, "resistivity_times_mean_free_path_along_worst_axis_1e-16_ohm_m2": 9.87}, "structure": {"cell": {"a": 3.199, "c": 21.371}, "sites": [["Mg", "1a", 0, 0, 0], ["Mg", "2g", 0, 0, 0.2055], ["Mg", "2g", 0, 0, 0.4134], ["In", "2h", 0.5, 0.5, 0.1028], ["In", "2h", 0.5, 0.5, 0.3086], ["Ga", "1d", 0.5, 0.5, 0.5]], "relaxed_in": "r²SCAN", "starting_structure": "a calculated one from the Alexandria database"}, "ground_state": {"method": "r²SCAN", "program": "dft", "energy_above_hull_meV_per_atom": 10, "magnetic_order": "none"}, "notes_on_the_results": {"notes": ["The plasma frequency is 9.24 eV in the ab plane and 8.20 along c, with a root mean square of 8.91. On their own k-mesh, these sums have 0.36 states per eV and atom at the Fermi level.", "The resistivity times λ is 8.36 × 10⁻¹⁶ Ω m² in the ab plane and 9.87 along c, with a harmonic mean of 8.81.", "A check of the slopes at some points suggests that the interpolation makes the plasma frequency about 4% too low.", "The remaining notes are on the crystal's structure and ground state.", "The crystal's relaxation moved far from the starting structure."]}, "run_times": {"this_property": ["r²SCAN single point with band energies (10 atoms, 196 k-points, bands at 57 k-points): 14 s on 4 vCPUs (AMD EPYC).", "r²SCAN single point with band energies, 17 runs (10 atoms, 196 k-points): from 7 s (bands at 108 k-points) to 51 s (bands at 2,238 k-points) on 16 vCPUs, summing to 8.4 min.", "BoltzTraP2, band interpolation and Boltzmann transport, 5 runs (10 atoms): from 13 s (8 bands, 57 irreducible k-points) to 28 s (9 bands, 1,554 irreducible k-points) on 4 vCPUs (AMD EPYC), summing to 95 s.", "BoltzTraP2, band interpolation and Boltzmann transport, 2 runs (10 atoms, 9 bands): 2.7 min (4,340 irreducible k-points) and 13 min (11,193 irreducible k-points) on 32 vCPUs (Intel Xeon).", "Together these used 11 vCPU-hours."]}}